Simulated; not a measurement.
{"material": "amorphous SiO₂/largely crystalline HfO₂ with an oxide layer of 50% La and 50% Tm", "family": "dipole layers between amorphous silica and largely crystalline hafnia", "design": {"dopant": "La", "codopant": "Tm", "share": 50}, "added_cations_1e14_per_cm2": {"La": 3.63, "Tm": 3.63}, "method": "Learned potentials made this structure. NEP89 quenched the two films, and PET-MAD relaxed them, and then, with every mass set to 25 u, melted the middle of the stack at 5000 K, held it at 3200 K for 4.5 ps, cooled it to 1400 K in 9 ps and then to 100 K, and relaxed it. r²SCAN in our DFT code at 500 eV (PAW, Γ point, dipole correction) then relaxed it for up to 12 steps, towards 0.12 eV/Å. Atoms tagged 0 stayed where the potentials put them, and those tagged 2 moved as one body. The undoped stacks' and crystalline oxides' values were calculated beforehand in our DFT code, with the same PAW files. A threshold shift is the vacuum step of a blank, which is the same stack with a layer of HfO₂, less this stack's. The learned potential is poor for open 4f shells, so it melted Lu in place of Tm, and only the DFT relaxation tells the two apart. There Tm is trivalent, with its 4f electrons held in the core, so their levels are left out of the gap.", "check_against_measurements": "This method missed its check: for six elements, differences between mean shifts were 0.32 V off, where 0.25 was allowed and predicting no change gives 0.44. That supports a large change's direction, and not its size. The other quantities are unchecked. No measured shift was compared for Tm.", "limits": "There is no silicon channel, gate metal or fixed charge, and the layer was put at the interface by hand. The potentials have no explicit long-range electrostatics. PET-MAD's energies favour large dipoles more than r²SCAN's do, so it probably exaggerates differences between layers. The slab's free faces can set its gap. The melt's height is fixed by an assumed volume for each oxide, which the added thickness mostly repeats.", "note": "This is one small glass. Its step scatters from glass to glass by 0.6 to 1.2 V, depending on the layer, so only the mean of many is a prediction. A state's shares are as our DFT code divides it among the atoms, and another division would give other shares.", "caution": "Some of these results are doubtful; see the notes after them.", "zero_of_the_shifts": "The blank only adds HfO₂ to HfO₂, which should shift nothing, yet its vacuum step lies 0.26 ± 0.05 V from that of the stack with no layer, for an unknown cause. So the zero of these shifts is unsure by about that much, and those from the blank were mostly more negative than the measured ones.", "threshold_shift_of_all_cells_V": {"mean": -0.441, "standard_error": 0.075, "cells": 128, "mean_from_the_stack_with_no_layer": -0.177}, "r2SCAN": {"vacuum_step_hafnia_less_silica_eV": -1.208, "slab_gap_eV": 4.204, "highest_filled_state_shares": {"O": 0.94, "Si": 0.0, "Hf": 0.05, "La": 0.0, "Tm": 0.0}, "lowest_empty_state_shares": {"O": 0.44, "Si": 0.0, "Hf": 0.51, "La": 0.04, "Tm": 0.01}, "threshold_shift_V": 0.66, "largest_force_left_eV_per_angstrom": 0.203, "dopants": {"La": {"effective_coordination_number": 5.06, "oxygen_bond_angstrom": 2.432, "share_of_its_oxygens_on_Si": 0.45, "share_of_its_oxygens_on_Hf": 0.55}, "Tm": {"effective_coordination_number": 4.53, "oxygen_bond_angstrom": 2.163, "share_of_its_oxygens_on_Si": 0.81, "share_of_its_oxygens_on_Hf": 0.12}}, "Si_O_Si_bridges": 38, "oxygens_on_one_Si": 20, "O_O_bonds": 0}, "structure_from_the_learned_potentials": {"cell_angstrom": [10.5, 10.5, 29.0], "elements": "O O Si Si O O O O O Si O O O Si Si Si O O Si O Si O O Si O Si O Si O O O O O O O Si Si O Si O Si Si Si O O O Si Si O Si O O O O Si O O Si O O O O O O Si O O O O O Si O Hf O O O O Hf Hf Hf O O O O O Hf O Hf O Hf O O O O Hf Hf O O Hf O O O Hf Hf Hf O O O O Hf O O Hf O O Hf Hf O O O O O O O O Hf O Hf O O O O Hf O O O Hf Hf O Hf O O Hf O La O O O O O O La O O O O O La O Tm Tm Tm La Tm", "tags": "01011100010100111110101100111011011000000010000101000001101110110101001122121222111121212111222212121112122211222112112212211112111212212221121211111111111111111111", "positions_angstrom": [[4.548, 9.423, 6.082], [9.97, 3.52, 9.016], [1.286, 8.733, 8.691], [9.653, 4.409, 10.318], [4.437, 7.284, 11.904], [2.786, 1.427, 10.264], [8.358, 1.677, 8.252], [8.595, 7.397, 7.545], [8.01, 4.345, 7.357], [1.886, 4.274, 11.408], [7.079, 8.586, 5.592], [0.327, 1.328, 10.923], [4.397, 6.359, 8.469], [4.321, 5.8, 6.972], [7.652, 7.015, 11.182], [0.05, 10.354, 15.014], [8.545, 7.946, 10.136], [4.882, 3.506, 10.26], [8.106, 6.185, 13.784], [0.946, 1.65, 8.234], [9.342, 7.127, 8.962], [2.76, 8.645, 8.003], [6.067, 1.121, 9.636], [5.399, 8.48, 12.342], [8.089, 6.135, 5.366], [7.242, 4.876, 6.013], [6.977, 8.161, 12.12], [5.789, 0.743, 11.243], [0.169, 0.504, 13.53], [6.336, 0.711, 5.11], [6.525, 5.935, 10.705], [2.961, 5.301, 11.988], [6.229, 2.314, 7.149], [8.814, 5.168, 14.819], [2.467, 3.912, 9.872], [0.662, 1.818, 6.623], [0.393, 9.435, 6.016], [3.767, 2.085, 8.084], [6.037, 2.273, 5.552], [2.039, 2.406, 6.047], [8.977, 3.139, 7.821], [6.831, 1.205, 8.15], [1.265, 0.968, 9.682], [0.237, 0.528, 5.717], [6.647, 10.227, 7.529], [4.456, 2.57, 5.411], [3.451, 2.866, 6.666], [8.63, 8.308, 15.596], [1.895, 8.942, 5.574], [3.607, 2.743, 9.604], [9.952, 2.892, 6.538], [6.951, 3.549, 5.04], [3.434, 4.455, 6.949], [9.718, 8.455, 5.423], [8.378, 7.651, 5.958], [5.125, 3.741, 13.927], [0.452, 4.932, 11.1], [3.227, 8.516, 6.429], [7.168, 8.038, 16.234], [8.711, 3.486, 11.246], [9.515, 7.556, 16.775], [3.613, 6.975, 6.102], [8.116, 3.212, 16.566], [8.955, 9.892, 15.42], [6.135, 9.835, 6.032], [8.996, 5.672, 9.553], [0.512, 7.299, 8.868], [3.19, 3.853, 16.246], [0.296, 9.447, 7.629], [5.799, 5.492, 6.406], [9.029, 3.604, 15.258], [1.392, 9.819, 9.872], [1.505, 0.285, 22.43], [5.34, 9.039, 21.951], [7.034, 0.03, 20.37], [0.137, 0.289, 23.903], [9.158, 5.244, 18.708], [9.342, 2.035, 23.53], [1.504, 7.285, 22.429], [9.342, 9.034, 23.533], [3.951, 4.682, 18.96], [1.781, 2.166, 18.17], [2.75, 1.467, 14.644], [7.726, 8.977, 18.578], [5.385, 7.288, 23.909], [8.114, 6.983, 18.332], [8.197, 0.285, 23.958], [5.349, 5.767, 19.85], [2.617, 2.035, 22.146], [0.369, 5.705, 19.753], [4.236, 7.591, 19.633], [0.118, 3.504, 15.608], [0.138, 7.288, 23.903], [8.197, 3.786, 23.957], [4.089, 9.034, 23.534], [6.754, 7.285, 22.435], [1.557, 0.237, 20.357], [0.09, 5.541, 21.946], [3.221, 5.511, 17.226], [7.865, 2.035, 22.147], [4.53, 6.914, 16.407], [9.818, 0.164, 19.145], [1.108, 7.654, 16.568], [1.504, 3.785, 22.429], [2.566, 9.0, 19.714], [8.196, 7.284, 23.96], [5.385, 0.287, 23.908], [7.866, 5.536, 22.146], [5.383, 9.587, 17.736], [7.651, 3.718, 18.541], [7.868, 9.035, 22.147], [5.386, 3.787, 23.909], [4.089, 5.535, 23.535], [9.091, 2.595, 19.178], [6.43, 3.969, 20.272], [4.09, 2.034, 23.536], [5.707, 9.117, 19.638], [6.608, 5.63, 18.218], [0.09, 9.04, 21.946], [5.339, 5.54, 21.952], [6.773, 7.311, 20.265], [0.137, 3.787, 23.901], [2.944, 3.786, 23.957], [7.177, 1.144, 11.976], [1.092, 3.846, 20.28], [0.41, 1.879, 19.621], [1.398, 5.99, 18.015], [6.754, 0.284, 22.436], [5.913, 0.296, 15.521], [0.388, 0.844, 16.204], [6.183, 2.243, 18.221], [2.945, 0.285, 23.958], [1.655, 2.434, 16.167], [0.09, 2.04, 21.944], [2.618, 9.036, 22.143], [1.544, 7.316, 20.372], [9.341, 5.535, 23.531], [6.753, 3.786, 22.435], [5.338, 2.041, 21.951], [5.334, 8.752, 15.948], [2.195, 6.415, 15.567], [2.944, 7.285, 23.956], [8.915, 9.378, 20.184], [2.617, 5.536, 22.145], [4.407, 2.201, 19.607], [8.53, 2.71, 14.001], [1.714, 3.087, 12.473], [4.661, 1.496, 12.235], [5.192, 9.741, 11.334], [4.114, 10.356, 19.882], [2.098, 8.772, 17.831], [4.11, 5.902, 14.001], [6.525, 5.946, 13.771], [0.845, 8.954, 15.086], [8.748, 7.626, 14.181], [9.51, 7.486, 19.739], [8.572, 6.081, 12.212], [6.546, 3.84, 12.158], [5.011, 8.686, 13.926], [4.414, 5.775, 10.365], [9.192, 1.639, 12.304], [4.817, 1.757, 14.394], [7.492, 0.656, 17.239], [2.119, 1.148, 12.55]]}, "structure_after_r2SCAN": {"cell_angstrom": [10.5, 10.5, 29.0], "elements": "O O Si Si O O O O O Si O O O Si Si Si O O Si O Si O O Si O Si O Si O O O O O O O Si Si O Si O Si Si Si O O O Si Si O Si O O O O Si O O Si O O O O O O Si O O O O O Si O Hf O O O O Hf Hf Hf O O O O O Hf O Hf O Hf O O O O Hf Hf O O Hf O O O Hf Hf Hf O O O O Hf O O Hf O O Hf Hf O O O O O O O O Hf O Hf O O O O Hf O O O Hf Hf O Hf O O Hf O La O O O O O O La O O O O O La O Tm Tm Tm La Tm", "tags": "01011100010100111110101100111011011000000010000101000001101110110101001122121222111121212111222212121112122211222112112212211112111212212221121211111111111111111111", "positions_angstrom": [[4.548, 9.423, 6.082], [9.96, 3.542, 9.023], [1.286, 8.733, 8.691], [9.752, 4.451, 10.334], [4.628, 7.407, 12.169], [2.802, 1.484, 10.234], [8.358, 1.677, 8.252], [8.595, 7.397, 7.545], [8.01, 4.345, 7.357], [1.968, 4.368, 11.405], [7.079, 8.586, 5.592], [0.335, 1.395, 10.881], [4.397, 6.359, 8.469], [4.321, 5.8, 6.972], [7.742, 7.149, 11.198], [0.543, 10.578, 14.942], [8.614, 8.028, 10.109], [4.904, 3.613, 10.186], [8.358, 6.233, 13.747], [0.946, 1.65, 8.234], [9.353, 7.135, 8.954], [2.76, 8.645, 8.003], [6.148, 1.207, 9.642], [5.616, 8.641, 12.435], [8.089, 6.135, 5.366], [7.242, 4.876, 6.013], [7.191, 8.252, 12.25], [5.889, 0.746, 11.194], [0.571, 0.567, 13.408], [6.336, 0.711, 5.11], [6.556, 6.169, 10.669], [3.07, 5.386, 11.981], [6.229, 2.314, 7.149], [9.173, 5.091, 14.514], [2.48, 3.968, 9.86], [0.662, 1.818, 6.623], [0.393, 9.435, 6.016], [3.767, 2.085, 8.084], [6.037, 2.273, 5.552], [2.039, 2.406, 6.047], [8.977, 3.139, 7.821], [6.831, 1.205, 8.15], [1.28, 0.986, 9.683], [0.237, 0.528, 5.717], [6.647, 10.227, 7.529], [4.456, 2.57, 5.411], [3.451, 2.866, 6.666], [9.202, 8.401, 15.494], [1.895, 8.942, 5.574], [3.618, 2.813, 9.576], [9.952, 2.892, 6.538], [6.951, 3.549, 5.04], [3.434, 4.455, 6.949], [9.718, 8.455, 5.423], [8.378, 7.651, 5.958], [5.547, 3.583, 13.666], [0.547, 5.053, 11.066], [3.227, 8.516, 6.429], [7.79, 8.187, 16.252], [8.915, 3.506, 11.365], [10.191, 7.794, 16.658], [3.613, 6.975, 6.102], [8.952, 3.566, 16.673], [9.5, 9.979, 15.257], [6.135, 9.835, 6.032], [9.013, 5.688, 9.576], [0.512, 7.299, 8.868], [3.708, 4.223, 16.064], [0.296, 9.447, 7.629], [5.799, 5.492, 6.406], [9.672, 3.726, 15.212], [1.405, 9.836, 9.856], [2.274, 0.852, 22.382], [6.109, 9.606, 21.903], [7.748, 0.547, 20.326], [0.905, 0.856, 23.855], [9.84, 5.771, 18.733], [10.111, 2.602, 23.483], [2.273, 7.852, 22.381], [10.111, 9.6, 23.485], [4.685, 5.123, 18.916], [2.323, 2.623, 18.016], [3.263, 1.613, 14.597], [8.443, 9.531, 18.456], [6.154, 7.855, 23.861], [8.784, 7.477, 18.315], [8.966, 0.852, 23.911], [6.038, 6.3, 19.797], [3.386, 2.602, 22.099], [1.05, 6.247, 19.749], [4.956, 8.104, 19.715], [0.779, 3.844, 15.392], [0.906, 7.855, 23.856], [8.965, 4.352, 23.91], [4.858, 9.601, 23.486], [7.522, 7.852, 22.388], [2.316, 0.794, 20.304], [0.858, 6.108, 21.898], [3.809, 5.798, 17.215], [8.634, 2.602, 22.099], [5.11, 7.119, 16.392], [10.526, 0.754, 19.104], [1.771, 8.036, 16.571], [2.273, 4.352, 22.382], [3.283, 9.53, 19.648], [8.965, 7.851, 23.912], [6.154, 0.854, 23.86], [8.634, 6.103, 22.098], [5.912, 9.708, 17.659], [8.389, 4.183, 18.581], [8.636, 9.601, 22.099], [6.154, 4.354, 23.862], [4.858, 6.102, 23.488], [9.828, 3.21, 19.39], [7.133, 4.485, 20.257], [4.858, 2.601, 23.488], [6.428, 9.627, 19.573], [7.31, 6.097, 18.214], [0.859, 9.606, 21.899], [6.108, 6.107, 21.904], [7.526, 7.834, 20.196], [0.905, 4.353, 23.854], [3.713, 4.353, 23.91], [7.167, 1.26, 12.098], [1.879, 4.409, 20.235], [1.134, 2.44, 19.622], [2.068, 6.439, 18.015], [7.523, 0.851, 22.388], [6.628, 0.486, 15.521], [0.75, 1.204, 16.053], [6.996, 2.65, 18.217], [3.714, 0.852, 23.91], [2.225, 2.687, 16.035], [0.858, 2.607, 21.897], [3.387, 9.602, 22.095], [2.268, 7.862, 20.326], [10.11, 6.102, 23.484], [7.522, 4.352, 22.388], [6.107, 2.607, 21.904], [5.958, 8.92, 15.919], [2.775, 6.764, 15.535], [3.712, 7.852, 23.909], [9.614, 9.941, 20.082], [3.386, 6.102, 22.097], [5.247, 2.707, 19.61], [9.137, 2.47, 14.321], [1.807, 3.18, 12.454], [4.649, 1.379, 12.064], [5.484, 9.687, 11.183], [4.865, 10.882, 19.761], [2.754, 9.231, 17.797], [4.395, 5.737, 14.05], [6.772, 6.104, 13.931], [1.504, 9.308, 15.084], [9.162, 7.612, 14.123], [10.257, 8.068, 19.631], [8.64, 6.128, 12.13], [6.696, 3.956, 11.851], [5.359, 9.298, 13.905], [4.456, 6.004, 10.424], [9.37, 1.61, 12.401], [5.376, 1.537, 14.141], [8.294, 1.144, 16.934], [2.446, 1.276, 12.528]]}, "notes_on_the_results": {"known_limit": "Where our DFT code holds a lanthanide's 4f shell in the core, it uses pslibrary's PAW files with an added f projector. That projector was set by agreement with VASP, so a repeat in VASP isn't wholly independent. "}, "run_times": ["melt and quench of 2 cells with the learned potential PET-MAD, 64 runs (164 atoms): 2,121 to 5,505 s each on 4 vCPUs (AMD EPYC, Intel Xeon).", "r²SCAN relaxation in our DFT code, 128 runs (164 atoms): 119 to 1,366 s each on 16 vCPUs (AMD EPYC, Intel Xeon).", "HSE06 single point in our DFT code, 4 runs (164 atoms): 464 to 1,400 s each on 16 vCPUs (AMD EPYC, Intel Xeon)."]}